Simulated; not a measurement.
{"formula": "NaClO3", "space_group": "P2_13", "property": "the elastic constants, and the bulk, shear and Young's moduli, in a hybrid", "method": {"name": "small strains in a hybrid, starting from the crystal as relaxed in r²SCAN0", "program": "dft", "run_in": "r²SCAN0", "as_run": ["The DFT code strained the relaxed crystal in r²SCAN0. Its stresses are corrected for a coarse k-mesh by runs of r²SCAN."], "in_general": "The crystal is strained slightly along each independent direction, in the hybrid that relaxed it and its own magnetic order. Each cell's atoms are relaxed on a coarse k-mesh, and r²SCAN's change of stress on a fine one corrects for that, except in a magnetic or correlated insulator, or where a strain nearly closes r²SCAN's gap. The moduli are Hill's means at 0 K. The DFT code relaxes the crystal and each strained cell's atoms, and gives the stresses. Our own scripts combine them and fit the constants."}, "notes": ["The DFT code strained the relaxed crystal in r²SCAN0. Its stresses are corrected for a coarse k-mesh by runs of r²SCAN."], "values": {"bulk_modulus_in_GPa": 31, "shear_modulus_in_GPa": 17, "Young's_modulus_in_GPa": 42}, "structure": {"cell": {"a": 6.499}, "sites": [["Na", "4a", 0.0705, 0.0705, 0.0705], ["Cl", "4a", 0.4144, 0.4144, 0.4144], ["O", "12b", -0.0013, 0.199, 0.4084]], "relaxed_in": "r²SCAN0", "starting_structure": "a measured one from the Crystallography Open Database"}, "notes_on_the_results": {"notes": ["Elastic constants in GPa (atoms relaxed under strains of about 1%): C₁₁ = 60.5, C₁₂ = 16.8, C₄₄ = 13.8.", "A polycrystal, by Hill's mean: bulk modulus 31.4 GPa, shear modulus 16.6 GPa, Young's modulus 42.3 GPa, Poisson's ratio 0.28.", "Held at the hybrid's lattice and not its own, and with its atoms relaxed, r²SCAN gives a bulk modulus of 34.0 GPa and a shear modulus of 16.6 GPa."]}, "run_times": {"this_calculation": ["r²SCAN relaxation in a fixed cell for the elastic constants, 3 runs (20 atoms, 5×5×5 k-mesh): from 21 s (6 steps) to 2.7 min (13 steps) on 16 vCPUs, summing to 3.8 min.", "r²SCAN0 relaxation in a fixed cell for the elastic constants, 2 runs (20 atoms, 3×3×3 k-mesh, 5 steps): 3.8 to 4.8 min each on 16 vCPUs.", "r²SCAN single point for the elastic constants, 2 runs (20 atoms, 3×3×3 k-mesh): 6 s each on 4 vCPUs (AMD EPYC).", "r²SCAN single point for the elastic constants, 2 runs (20 atoms, 5×5×5 k-mesh): 10 to 12 s each on 16 vCPUs.", "Together these used 3.4 vCPU-hours."]}}